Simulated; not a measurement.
{"formula": "Cs4IrO6", "space_group": "R-3c", "property": "relaxed structure and formation energy", "method": {"name": "r²SCAN", "program": "Our DFT code, and our DFT code for spin–orbit coupling, in r²SCAN's locally collinear form", "known_error": "On oxides and halides in our tests, it missed measured formation enthalpies by 0.07 eV per atom and volumes by 1% on average. Its competing phases and elements may have used any of our builds. Put on one zero, their energies agreed within 0.13 meV per atom in nine of ten, but about one magnetic run in fifty ended in another state."}, "notes": ["A learned potential took the relaxation's first steps, and DFT finished it. No distortion of lower symmetry was looked for, except any that an order of spins or orbitals brings, so the crystal may be unstable against one.", "The hull is built from a list of measured and predicted phases of these elements, in the same method. Most of those were relaxed by a learned potential and then loosely by DFT, which in a few left the potential's cell as it was.", "In our tests the cohesive energies of 22 transition metals missed by 0.4 eV per atom on average, and a compound carries its elements' errors in proportion.", "The states at the Fermi level are averaged over about 0.1 eV.", "A label such as Cs1 counts that element's sites, in the structure's order.", "The formation energy is relative to bcc Cs, fcc Ir and O₂ molecules.", "Our list of phases has no other structure of this formula, so none was compared.", "Without a U, r²SCAN can turn an insulating oxide or halide with moments into a metal.", "The magnetic orders were compared without spin–orbit coupling, which is strong on Ir, and can change which is lowest.", "r²SCAN can give a metal moments that are too large, or that the real one lacks, and can choose the wrong order."], "caution": "Some of these results are doubtful; see the notes after them.", "structure": {"cell": {"a": 10.955, "c": 14.122}, "sites": [["Cs", "6a", 0, 0, 0.25], ["Cs", "18e", 0.3596, 0, 0.25], ["Ir", "6b", 0, 0, 0], ["O", "36f", 0.0118, 0.1455, 0.4226]], "relaxed_in": "r²SCAN", "before_relaxation": {"source": "a calculated one from the Alexandria database", "space_group": "R-3c", "cell": {"a": 11.178, "c": 14.308}, "sites": [["Cs", "6a", 0, 0, 0.25], ["Cs", "18e", 0.3677, 0, 0.25], ["Ir", "6b", 0, 0, 0], ["O", "36f", 0.0156, 0.1467, 0.4225]]}}, "values": {"formation_energy_eV_per_atom": -1.257, "energy_above_hull_meV_per_atom": 32, "cohesive_energy_eV_per_atom": 3.7, "band_gap_eV": 0.0, "states_at_fermi_level_per_eV_per_atom": 0.38, "unenhanced_sommerfeld_coefficient_mJ_per_K2_per_mol_of_atoms": 0.9, "density_g_per_cm3": 5.57, "volume_Å3_per_atom": 22.24, "magnetic_order": "ferromagnetic", "kind_of_order_is_decided_in_this_method": false, "net_moment_μB_per_formula_unit": 1.0, "formation_energy_with_spin_orbit_eV_per_atom": -1.268, "band_gap_with_spin_orbit_eV": 0.0, "states_at_fermi_level_with_spin_orbit_per_eV_per_atom": 0.29, "dimensions_of_bonding": 3, "is_polar": false, "nearest_neighbours_Å": {"Ir–O": 1.88, "Cs–O": 2.88}, "neighbours": {"Cs1": "6 O at 2.88 Å", "Cs2": "8 O (6 at 3.01 to 3.06 and 2 at 3.43 Å)", "Ir": "6 O at 1.88 Å [IrO₆ octahedron]", "O": "1 Ir at 1.88 Å and 5 Cs (4 at 2.88 to 3.06 and 1 at 3.43 Å)"}, "shortest_distances_of_other_pairs_Å": {"Cs–Ir": 3.53, "Cs–Cs": 3.94}, "lowest_mixture_of_other_formulas": [{"formula": "Cs3IrO5", "space_group": "Cmcm", "share_of_atoms": 0.818, "formation_energy_eV_per_atom": -1.322, "structure_is_from": "our own calculations"}, {"formula": "Cs2O2", "space_group": "Immm", "share_of_atoms": 0.182, "formation_energy_eV_per_atom": -1.144, "structure_is_from": "the Materials Project"}], "energy_above_that_mixture_meV_per_atom": 32}, "notes_on_the_results": {"notes": ["The values with spin–orbit coupling rest on a further run, with no atom moved and the spins started along c. All the others leave it out. In our tests on six compounds, our DFT code and VASP differed by 0.01 eV per atom on average in the coupling's effect on the formation energy. The states vary steeply with energy near the Fermi level, so their average can be far from the density at that level itself.", "The relaxed crystal is itself among the listed phases, one from Alexandria.", "The magnetic order is undecided, since the lowest states are too close to rank with confidence.", "A distortion to a lower symmetry shifts atoms by up to 0.04 Å, which is averaged out in the structure that is given.", "Its Fermi level lies about 0.2 eV above a gap of about 0.6 eV, with 2 electrons between them for every 22 atoms.", "Spin–orbit coupling takes its largest spin moment from 0.36 to 0.17 μB.", "With the coupling, single spins ended up to 86° from their starting order and axis, so its changes include that.", "With spin–orbit coupling, Ir's spin density can point many ways within each atom, and r²SCAN has no unique form for that. The run with it takes the locally collinear form, which follows the spin's direction at each point. The gap and Ir's spin can depend strongly on that choice, and on the code. The projected form, which is our DFT code's default and takes only the spin along one axis, tends to give narrower gaps, and the multicollinear form wider ones. None is known to be the most accurate. We haven't tested this form's energies or densities of states against another code."]}, "run_times": {"relaxation_and_ground_state": ["The learned potential PET-MAD, first guess at the structure, which DFT may not use (22 atoms): 16 s on 4 vCPUs (AMD EPYC).", "Our DFT code, r²SCAN single point, 2 runs (22 atoms): 28 s (54 k-points, light settings) and 29 s (3×3×3 k-mesh, spin-polarised) on 4 vCPUs (Intel Xeon).", "Our DFT code, r²SCAN single point, 24 runs (spin-polarised): from 7 s (22 atoms, 54 k-points, light settings) to 1.9 min (44 atoms, 128 k-points) on 16 vCPUs, summing to 16 min.", "Our DFT code, r²SCAN relaxation, 6 runs (spin-polarised): from 16 s (22 atoms, 108 k-points, 5 steps) to 2.5 min (44 atoms, 54 k-points, 5 steps) on 16 vCPUs, summing to 8.5 min.", "Our DFT code, r²SCAN single point with band energies, 2 runs (22 atoms, 200 k-points, spin-polarised): 42 s (bands at 28 k-points) and 94 s (bands at 145 k-points) on 16 vCPUs.", "Our DFT code, r²SCAN single point (22 atoms, 45 k-points, with the density of states on a finer mesh, spin-polarised): 2.7 min on 16 vCPUs (Intel Xeon).", "Our DFT code, r²SCAN+SOC single point (22 atoms, 45 k-points, with the density of states on a finer mesh): 14 min on 16 vCPUs (Intel Xeon).", "Together these used 12 vCPU-hours."]}}